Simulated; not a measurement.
{"formula": "SrGa2Te4", "space_group": "Cccm", "property": "Seebeck coefficient against doping and temperature", "of": {"carriers": "holes"}, "method": {"name": "Boltzmann equation at a constant relaxation time, on HSE06's bands with spin–orbit coupling, as our own script fitted them to its levels and r²SCAN's", "program": "The DFT code and BoltzTraP2 26.3.1", "known_error": "In our tests on 16 doped crystals with gaps under 1 eV in r²SCAN, it missed 66 measured coefficients by 20 μV/K in the median, and nine in ten by under 70. Our checks add no k-points between the lines that a note describes, so a value can occasionally be off by several times what they show, above all where many bands cross near an edge, as in a supercell."}, "notes": ["Each mass is that of one parabolic band with as many holes and the same conductivity or Seebeck coefficient. Those are of the holes alone, and count the undoped crystal's own among them.", "The values without an axis are for grains of all orientations side by side.", "While one sign of carrier conducts, the coefficient depends on how the relaxation time changes with energy, and not on its length. The second set of values has scattering in proportion to the density of states, which in doped crystals missed measurements by more, nearly always falling short, and sometimes had the wrong sign.", "Doping only moves the Fermi level in the static crystal's bands, which is crude at 10²¹ per cm³. Phonon drag and polarons are left out, and whether the crystal can be so doped or so heated isn't calculated.", "The remaining notes are on the crystal's structure and ground state.", "Without spin–orbit coupling, a narrow gap in r²SCAN+rVV10 of a compound of Sb, Te, Hg or Tl can be too wide as well as too narrow.", "With spin–orbit coupling a gap in r²SCAN+rVV10 is usually too narrow, so it needn't be nearer the real one than the gap without."], "caution": "Some of these results are doubtful; see the notes after them.", "values": {"net_doping_per_cm3": [1e+18, 1e+19, 1e+20, 1e+21], "seebeck_coefficient_microvolt_per_K": {"300 K": [442, 251, 102, 44], "600 K": [561, 366, 189, 80], "900 K": [513, 438, 252, 107]}, "seebeck_coefficient_with_scattering_by_density_of_states_microvolt_per_K": {"300 K": [363, 173, 38, 22], "600 K": [471, 276, 104, 39], "900 K": [19, 336, 162, 54]}, "seebeck_coefficient_by_axis_microvolt_per_K": {"a": {"300 K": [430, 239, 85, 44], "600 K": [540, 344, 167, 77], "900 K": [537, 417, 233, 103]}, "b": {"300 K": [473, 283, 129, 42], "600 K": [597, 400, 218, 78], "900 K": [501, 462, 272, 105]}, "c": {"300 K": [476, 289, 142, 48], "600 K": [609, 413, 229, 88], "900 K": [452, 474, 284, 117]}}, "conductivity_over_relaxation_time_1e18_per_ohm_m_s": {"300 K": [0.065, 0.62, 4.7, 27], "600 K": [0.045, 0.44, 3.9, 26], "900 K": [0.041, 0.36, 3.3, 25]}, "conductivity_over_relaxation_time_by_axis_1e18_per_ohm_m_s": {"a": {"300 K": [0.15, 1.4, 9.2, 38], "600 K": [0.088, 0.86, 7.0, 38], "900 K": [0.069, 0.63, 5.6, 37]}, "b": {"300 K": [0.031, 0.31, 2.9, 24], "600 K": [0.028, 0.28, 2.7, 23], "900 K": [0.03, 0.26, 2.5, 22]}, "c": {"300 K": [0.019, 0.19, 1.9, 18], "600 K": [0.019, 0.19, 1.9, 18], "900 K": [0.022, 0.18, 1.8, 17]}}, "undoped_seebeck_coefficient_microvolt_per_K": {"600 K": -308, "900 K": -246}, "undoped_seebeck_coefficient_with_scattering_by_density_of_states_microvolt_per_K": {"600 K": -689, "900 K": -490}, "undoped_seebeck_coefficient_by_axis_microvolt_per_K": {"a": {"600 K": -65, "900 K": -109}, "b": {"600 K": -446, "900 K": -308}, "c": {"600 K": -562, "900 K": -382}}, "undoped_conductivity_over_relaxation_time_1e18_per_ohm_m_s": {"600 K": 0.00089, "900 K": 0.026}, "undoped_conductivity_over_relaxation_time_by_axis_1e18_per_ohm_m_s": {"a": {"600 K": 0.0012, "900 K": 0.033}, "b": {"600 K": 0.00077, "900 K": 0.024}, "c": {"600 K": 0.00072, "900 K": 0.023}}, "undoped_carriers_of_each_sign_per_cm3": {"600 K": 5700000000000000.0, "900 K": 1.9e+17}, "fermi_level_below_the_valence_band_top_eV": {"300 K": [-0.07, 0.0, 0.09, 0.29], "600 K": [-0.21, -0.09, 0.05, 0.28], "900 K": [-0.37, -0.2, -0.01, 0.26]}, "conductivity_mass_in_electron_masses": {"300 K": [0.43, 0.45, 0.6, 1.1], "600 K": [0.62, 0.63, 0.73, 1.1], "900 K": [0.78, 0.79, 0.85, 1.1]}, "seebeck_mass_in_electron_masses": {"300 K": [0.67, 0.69, 0.79, 1.5], "600 K": [0.85, 0.86, 0.94, 1.4], "900 K": [1.0, 1.0, 1.1, 1.3]}, "highest_power_factor_over_relaxation_time_1e10_W_per_m_K2_s": {"300 K": 5.3, "600 K": 17, "900 K": 30}, "doping_at_that_power_factor_per_cm3": {"300 K": 1e+21, "600 K": 7e+20, "900 K": 6e+20}, "seebeck_coefficient_at_that_power_factor_microvolt_per_K": {"300 K": 44, "600 K": 92, "900 K": 132}, "with_a_coefficient_of_at_least_100_microvolt_per_K": {"highest_power_factor_over_relaxation_time_1e10_W_per_m_K2_s": {"300 K": 5.2, "600 K": 17}, "doping_at_that_power_factor_per_cm3": {"300 K": 5e+19, "600 K": 6e+20}, "seebeck_coefficient_at_that_power_factor_microvolt_per_K": {"300 K": 141, "600 K": 101}}, "gap_of_these_bands_eV": 0.85}, "structure": {"cell": {"a": 6.727, "b": 11.659, "c": 11.711}, "sites": [["Sr", "4a", 0, 0, 0.25], ["Ga", "8l", 0.0012, 0.2582, 0], ["Te", "8k", 0.25, 0.25, 0.1739], ["Te", "8l", 0.2377, 0.9236, 0]], "relaxed_in": "r²SCAN+rVV10", "starting_structure": "a measured one from the Crystallography Open Database"}, "ground_state": {"method": "r²SCAN+rVV10", "program": "dft", "energy_above_hull_meV_per_atom": 0, "magnetic_order": "none"}, "notes_on_the_results": {"notes": ["The bands are r²SCAN's, corrected by a fit to HSE06's own levels at 36 k-points. Near the edges the fit misses a point that is left out of it by about 2 meV, on average.", "The bands have a gap of 0.85 eV, against a gap of 0.52 eV in r²SCAN with spin–orbit coupling. HSE06 was made self-consistent on a thin k-mesh, which can widen a narrow gap by about 0.05 eV.", "Within 0.3 eV of their top, the valence bands have maxima at Γ (one valley), at Γ (one valley, 0.19 eV lower) and at a point near k = (0, 0, 0.17) (2 valleys, 0.28 eV lower). Here k is in the reciprocal axes of the conventional cell. Valleys with a barrier of under 15 meV between them count as one. Where two bands cross, the interpolation can make the crossing look like a valley.", "The sums count the calculated bands' states within 1.2 eV of the band edges, with BoltzTraP2's limit on the Fermi function's argument (fd._FD_XMAX) set to 60. For the second set, our script finds the mean squared velocity at each energy in bins of 0.005 meV, on up to eight randomly shifted k-meshes.", "BoltzTraP2 interpolated the bands from 331 k-points that symmetry leaves distinct, and misses further points near the edges by about 1 meV. The crystal's lattice planes lie up to 11.7 Å apart, so each k-point near a band edge was put on a line of 12 across the zone, at right angles to those planes. As a check, the sums were repeated with lines of half as many, and with a Fourier series that is smoother from one line to the next, each time with other random shifts. That changes the given tables of Seebeck coefficients and conductivities by 5% or less, with a coefficient's size taken as at least 86 μV/K and at most 500.", "The undoped crystal's own electrons and holes change the coefficient by 10 μV/K or more up to 10¹⁸ per cm³ at 900 K, and the second set's often at heavier doping and lower temperature too. Those values hang on the gap, and on giving electrons and holes the same relaxation time.", "The undoped values hang on the gap, and the coefficient above all on the assumption that electrons and holes have the same relaxation time. At 600 K they hold only for a perfect crystal, since a real one's defects can outnumber so few carriers. At 300 K so few carriers cross the gap that they aren't given.", "The highest power factor is sought among the dopings of 10¹⁷ to 10²¹ per cm³ that give the coefficient the carriers' own sign, and leave the Fermi level within 0.5 eV of the gap. At 300 K it is still rising at one of those limits. At 300 and 600 K its coefficient is under 100 μV/K in size, so the carriers' own conduction of heat would leave a poor thermoelectric.", "The remaining notes are on the crystal's structure and ground state.", "Learned potentials relaxed some other structures of this formula and put them higher, and DFT didn't calculate them, so one may still be lower."]}, "run_times": {"this_property": ["r²SCAN single point, 2 runs (14 atoms): 12 s (24 k-points) and 21 s (108 k-points) on 4 vCPUs (AMD EPYC).", "r²SCAN single point with band energies (14 atoms, 48 k-points, bands at 56 k-points): 12 s on 16 vCPUs (AMD EPYC).", "r²SCAN single point with band energies (14 atoms, 48 k-points, bands at 21 k-points): 25 s on 4 vCPUs (AMD EPYC).", "r²SCAN+SOC single point with band energies, 6 runs (14 atoms, 48 k-points): from 18 s (bands at 6 k-points) to 58 s (bands at 61 k-points) on 16 vCPUs (AMD EPYC), summing to 3.9 min.", "Gaussian-process model of a hybrid's correction to the bands, 3 runs: 1 s each on 4 vCPUs (Intel Xeon), summing to 3 s.", "HSE06+SOC single point with band energies, 5 runs (14 atoms, 12 k-points, bands at 6 k-points, light settings): 57 to 89 s each on 32 vCPUs (AMD EPYC), summing to 5.9 min.", "r²SCAN+SOC single point with band energies, 3 runs (14 atoms, 48 k-points): from 84 s to 1.7 min (both of those: bands at 69 k-points) on 16 vCPUs (Intel Xeon), summing to 4.6 min.", "BoltzTraP2, band interpolation and Boltzmann transport, 3 runs (14 atoms, 7 bands): from 12 s to 12 s (both of those: 331 irreducible k-points) on 4 vCPUs (AMD EPYC), summing to 36 s.", "BoltzTraP2, band interpolation and search for valleys (14 atoms, 7 bands, 131 irreducible k-points): 3 s on 4 vCPUs (AMD EPYC).", "Together these used 5.6 vCPU-hours."]}}